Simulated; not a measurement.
{"formula": "RuTeSe", "space_group": "P2_1/c", "property": "relaxed structure and formation energy", "method": {"name": "r²SCAN", "program": "dft", "known_error": "On compounds other than oxides and halides in our tests, it missed measured formation enthalpies by 0.06 eV per atom and volumes by 1.6% on average. Its competing phases and elements may have used any of our builds. Put on one zero, their energies agreed within 0.13 meV per atom in nine of ten, but about one magnetic run in fifty ended in another state."}, "notes": ["A learned potential took the relaxation's first steps, and DFT finished it. No distortion of lower symmetry was looked for, except any that an order of spins or orbitals brings, so the crystal may be unstable against one.", "The values with spin–orbit coupling rest on a further run, with no atom moved. All the others leave it out.", "The hull is built from a list of measured and predicted phases of these elements, in the same method. Most of those were relaxed by a learned potential and then loosely by DFT, which in a few left the potential's cell as it was.", "In our tests the cohesive energies of 22 transition metals missed by 0.4 eV per atom on average, and a compound carries its elements' errors in proportion.", "The formation energy is relative to hcp Ru, trigonal Te and trigonal Se."], "caution": "Some of these results are doubtful; see the notes after them.", "structure": {"cell": {"a": 6.434, "b": 6.222, "c": 6.444, "beta": 105.36}, "sites": [["Ru", "4e", 0.2413, 0.0063, 0.2459], ["Te", "4e", 0.3533, 0.6285, 0.1435], ["Se", "4e", 0.14, 0.1292, 0.8572]], "relaxed_in": "r²SCAN", "before_relaxation": {"source": "a calculated one from the Alexandria database", "space_group": "P2_1/c", "cell": {"a": 6.466, "b": 6.25, "c": 6.476, "beta": 105.15}, "sites": [["Ru", "4e", 0.2407, 0.0071, 0.2459], ["Te", "4e", 0.3543, 0.6293, 0.143], ["Se", "4e", 0.1391, 0.1299, 0.8587]]}}, "values": {"formation_energy_eV_per_atom": -0.439, "energy_above_hull_meV_per_atom": 22, "cohesive_energy_eV_per_atom": 4.14, "band_gap_eV": 0.73, "gap_is_direct": false, "least_direct_gap_eV": 1.08, "density_g_per_cm3": 8.21, "volume_Å3_per_atom": 20.73, "magnetic_order": "none", "formation_energy_with_spin_orbit_eV_per_atom": -0.433, "band_gap_with_spin_orbit_eV": 0.68, "least_direct_gap_with_spin_orbit_eV": 1.08, "dimensions_of_bonding": 3, "is_polar": false, "nearest_neighbours_Å": {"Ru–Se": 2.51, "Ru–Te": 2.59}, "neighbours": {"Ru": "3 Se (1 at 2.51, 1 at 2.52 and 1 at 2.53 Å) and 3 Te (1 at 2.59, 1 at 2.61 and 1 at 2.63 Å) [RuSe₃Te₃ octahedron, angles 80 to 99°]", "Te": "3 Ru (1 at 2.59, 1 at 2.61 and 1 at 2.63 Å) and 1 Se at 2.71 Å", "Se": "3 Ru (1 at 2.51, 1 at 2.52 and 1 at 2.53 Å) and 1 Te at 2.71 Å"}, "shortest_distances_of_other_pairs_Å": {"Ru–Ru": 3.81}, "lowest_mixture_of_other_formulas": [{"formula": "RuSe2", "space_group": "Pa-3", "share_of_atoms": 0.5, "formation_energy_eV_per_atom": -0.524, "structure_is_from": "the Materials Project"}, {"formula": "RuTe2", "space_group": "Pnnm", "share_of_atoms": 0.5, "formation_energy_eV_per_atom": -0.398, "structure_is_from": "the Materials Project"}], "energy_above_that_mixture_meV_per_atom": 22}, "notes_on_the_results": {"notes": ["Through its 3 Se, Ru shares an edge with 1 Ru, and corners with 4 Ru (Ru–Se–Ru 122°). That count leaves out Te.", "Another structure of this formula, one from the Materials Project in space group P2_13, lies 6 meV per atom below the crystal. That structure has a formation energy of −0.445 eV per atom and 20.0 Å³ per atom, and is listed with 12 atoms in its primitive cell. On its own mesh of k-points, that structure's gap is 0.6 eV in r²SCAN (a full calculation, which looks between those k-points, may find it up to 1 eV narrower, or closed).", "No moments survive from a start with parallel spins.", "The band gap is indirect, from a point near k = (0.4, 0, −0.39) to the zone-boundary point k = (0.5, 0.5, −0.5). The least direct gap lies at a point near k = (0.3, 0.23, −0.32). Here k is in the reciprocal axes of the conventional cell.", "Without spin–orbit coupling, a narrow gap in r²SCAN of a compound of Sb, Te, Hg or Tl can be too wide as well as too narrow."]}, "run_times": {"relaxation_and_ground_state": ["The learned potential PET-MAD, first guess at the structure, which DFT may not use (12 atoms): 11 s on 4 vCPUs (AMD EPYC).", "r²SCAN single point, 4 runs (12 atoms): from 15 s (48 k-points) to 26 s (150 k-points) on 4 vCPUs (AMD EPYC), summing to 82 s.", "r²SCAN relaxation (12 atoms, 80 k-points, 7 steps): 8 s on 16 vCPUs (AMD EPYC).", "r²SCAN single point with band energies, 2 runs (12 atoms, 96 k-points): 11 s (bands at 45 k-points) and 13 s (bands at 180 k-points) on 16 vCPUs (AMD EPYC).", "r²SCAN+SOC single point with band energies (12 atoms, 48 k-points, bands at 16 k-points): 60 s on 16 vCPUs (Intel Xeon).", "Together these used 31 vCPU-minutes."]}}